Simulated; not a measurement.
{"formula": "Pd2Pt5Bi", "space_group": "Pbam", "property": "relaxed structure and formation energy", "method": {"name": "r²SCAN", "program": "dft", "known_error": "On alloys and other crystals with few anions or none in our tests, it missed measured formation enthalpies by 0.05 eV per atom and volumes by 1.5% on average. Its competing phases and elements may have used any of our builds. Put on one zero, their energies agreed within 0.13 meV per atom in nine of ten, but about one magnetic run in fifty ended in another state."}, "notes": ["A learned potential took the relaxation's first steps, and DFT finished it. No distortion of lower symmetry was looked for, except any that an order of spins or orbitals brings, so the crystal may be unstable against one.", "The values with spin–orbit coupling rest on a further run, with no atom moved. All the others leave it out. In our tests on four compounds of Pb, formation energies lay 0.12 eV per atom below measured enthalpies on average without the coupling, and 0.03 below with it.", "The hull is built from a list of measured and predicted phases of these elements, in the same method. Most of those were relaxed by a learned potential and then loosely by DFT, which in a few left the potential's cell as it was.", "In our tests the cohesive energies of 22 transition metals missed by 0.4 eV per atom on average, and a compound carries its elements' errors in proportion.", "Without spin–orbit coupling, which lowers free atoms of Tl, Pb, Bi and Po, the cohesive energy is too high.", "The states at the Fermi level are averaged over about 0.1 eV.", "A label such as Pt1 counts that element's sites, in the structure's order.", "The formation energy is relative to fcc Pd (ferromagnetic in r²SCAN, unlike the real metal; the moments lower that metal by about 10 meV per Pd atom), fcc Pt and rhombohedral Bi.", "Our list of phases has no other structure of this formula, so none was compared."], "values": {"formation_energy_eV_per_atom": -0.043, "energy_above_hull_meV_per_atom": 61, "cohesive_energy_eV_per_atom": 4.9, "band_gap_eV": 0.0, "states_at_fermi_level_per_eV_per_atom": 0.88, "unenhanced_sommerfeld_coefficient_mJ_per_K2_per_mol_of_atoms": 2.08, "density_g_per_cm3": 17.84, "volume_Å3_per_atom": 16.26, "magnetic_order": "none", "formation_energy_with_spin_orbit_eV_per_atom": 0.005, "band_gap_with_spin_orbit_eV": 0.0, "states_at_fermi_level_with_spin_orbit_per_eV_per_atom": 0.86, "dimensions_of_bonding": 3, "is_polar": false, "nearest_neighbours_Å": {"Pd–Pt": 2.77, "Pt–Pt": 2.79, "Pd–Bi": 2.8}, "neighbours": {"Pd": "10 Pt at 2.77 to 2.91 Å and 2 Bi at 2.80 Å [cuboctahedron]", "Pt1": "6 Pt (2 at 2.82 and 4 at 2.83 Å), 2 Bi at 2.84 Å and 4 Pd at 2.87 Å [cuboctahedron]", "Pt2": "4 Pd (2 at 2.77 and 2 at 2.91 Å), 6 Pt (2 at 2.79, 2 at 2.82 and 2 at 2.83 Å) and 2 Bi at 2.97 Å [cuboctahedron]", "Pt3": "7 Pt (2 at 2.79, 3 at 2.82 and 2 at 2.84 Å), 4 Pd (2 at 2.83 and 2 at 2.89 Å) and 1 Bi at 2.85 Å [cuboctahedron]", "Bi": "4 Pd at 2.80 Å and 8 Pt (2 at 2.84, 2 at 2.85 and 4 at 2.97 Å) [cuboctahedron]"}, "shortest_distances_of_other_pairs_Å": {"Pd–Pd": 3.87}, "lowest_mixture_of_other_formulas": [{"formula": "Pt", "share_of_atoms": 0.6}, {"formula": "Pd5Bi2", "space_group": "C2/m", "share_of_atoms": 0.35, "formation_energy_eV_per_atom": -0.256, "structure_is_from": "the Materials Project"}, {"formula": "PtBi", "space_group": "P6_3/mmc", "share_of_atoms": 0.05, "formation_energy_eV_per_atom": -0.277, "structure_is_from": "the Materials Project"}], "energy_above_that_mixture_meV_per_atom": 61}, "structure": {"cell": {"a": 5.675, "b": 11.331, "c": 4.045}, "sites": [["Pd", "4g", 0.2371, 0.377, 0], ["Pt", "2b", 0, 0, 0.5], ["Pt", "4g", 0.2249, 0.1329, 0], ["Pt", "4h", 0.0228, 0.751, 0.5], ["Bi", "2d", 0, 0.5, 0.5]], "relaxed_in": "r²SCAN", "before_relaxation": {"source": "a calculated one from the Alexandria database", "space_group": "Pbam", "cell": {"a": 5.751, "b": 11.308, "c": 4.102}, "sites": [["Pd", "4g", 0.2386, 0.3772, 0], ["Pt", "2b", 0, 0, 0.5], ["Pt", "4g", 0.2242, 0.1326, 0], ["Pt", "4h", 0.0223, 0.7511, 0.5], ["Bi", "2d", 0, 0.5, 0.5]]}}, "notes_on_the_results": {"notes": ["No lower state came from starting with parallel or opposed spins."]}, "run_times": {"relaxation_and_ground_state": ["The learned potential PET-MAD, first guess at the structure, which DFT may not use (16 atoms): 18 s on 4 vCPUs (Intel Xeon).", "r²SCAN single point, 2 runs (16 atoms): 26 s (150 k-points, light settings) and 37 s (32 k-points, spin-polarised) on 4 vCPUs (Intel Xeon).", "r²SCAN single point, 19 runs (16 atoms): from 14 s (150 k-points, spin-polarised, light settings) to 45 s (324 k-points) on 16 vCPUs (Intel Xeon), summing to 6.9 min.", "r²SCAN relaxation, 2 runs (16 atoms): 29 s (140 k-points, 5 steps) and 33 s (324 k-points, 6 steps) on 16 vCPUs (Intel Xeon).", "r²SCAN single point with band energies (16 atoms, 180 k-points, bands at 170 k-points): 22 s on 16 vCPUs (Intel Xeon).", "r²SCAN single point with density of states (16 atoms, 72 k-points, 576-point k-mesh for the density of states): 16 s on 16 vCPUs (Intel Xeon).", "r²SCAN+SOC single point with density of states (16 atoms, 72 k-points, 576-point k-mesh for the density of states): 62 s on 16 vCPUs (Intel Xeon).", "Together these used 2.7 vCPU-hours."]}}